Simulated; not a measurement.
{"formula": "VMo3Cr4", "space_group": "Pmmm", "property": "magnetic ordering temperature, exchange couplings and magnons", "method": {"name": "r²SCAN linear response, with a classical Monte Carlo", "program": "The DFT code and UppASD 6.0.2"}, "notes": ["The spins are turned slightly, with all the electrons free to relax, and the energy is mapped on E = −Σ J e·e over pairs of unit vectors, so a positive J favours parallel spins.", "The Curie–Weiss temperature is much rougher than an ordering temperature, and can have the wrong sign where couplings compete.", "A coupling's neighbours are the number of such pairs that an atom of its first site has, on average.", "An element's sites are numbered as they come in the structure.", "The remaining notes are on the crystal's structure and ground state.", "r²SCAN puts the magnetic metals Cr, Fe and Co too low in energy beside many of their compounds, so one that has been made can seem unstable, most of all where that element is among its competing phases.", "r²SCAN can give a metal moments that are too large, or that the real one lacks, and can choose the wrong order."], "caution": "Some of these results are doubtful; see the notes after them.", "structure": {"cell": {"a": 2.997, "b": 4.24, "c": 8.464}, "sites": [["V", "1a", 0, 0, 0], ["Mo", "1c", 0, 0, 0.5], ["Mo", "2r", 0, 0.5, 0.2467], ["Cr", "1f", 0.5, 0.5, 0], ["Cr", "1h", 0.5, 0.5, 0.5], ["Cr", "2s", 0.5, 0, 0.2478]], "relaxed_in": "r²SCAN", "starting_structure": "a calculated one from the Alexandria database"}, "values": {"curie_temperature_K": 915, "mean_field_temperature_K": 1330, "curie_weiss_temperature_K": -509, "model_keeps_the_order": true, "magnon_bandwidth_meV": 1110, "mean_spins_with_what_they_induce_μB": {"V": 0.85, "Cr1": 0.67, "Cr2": 0.83, "Cr3": 1.02}, "chief_couplings": [{"pair": "V–Cr3", "distance_Å": 2.58, "neighbours": 4, "spins": "opposed", "J_meV": -67.1}, {"pair": "V–Cr3", "distance_Å": 4.96, "neighbours": 12, "spins": "opposed", "J_meV": -2.4}, {"pair": "V–Cr1", "distance_Å": 2.6, "neighbours": 4, "spins": "opposed", "J_meV": -74.9}, {"pair": "Cr1–Cr3", "distance_Å": 2.98, "neighbours": 4, "spins": "parallel", "J_meV": 3.5}, {"pair": "Cr1–Cr3", "distance_Å": 4.23, "neighbours": 8, "spins": "parallel", "J_meV": -2.5}, {"pair": "V–V", "distance_Å": 3.0, "neighbours": 2, "spins": "parallel", "J_meV": -29.0}, {"pair": "V–V", "distance_Å": 4.24, "neighbours": 2, "spins": "parallel", "J_meV": -9.1}, {"pair": "Cr1–Cr1", "distance_Å": 3.0, "neighbours": 2, "spins": "parallel", "J_meV": 4.7}, {"pair": "Cr2–Cr2", "distance_Å": 3.0, "neighbours": 2, "spins": "parallel", "J_meV": 9.5}, {"pair": "Cr2–Cr3", "distance_Å": 3.01, "neighbours": 4, "spins": "parallel", "J_meV": 11.7}]}, "ground_state": {"method": "r²SCAN", "program": "dft", "energy_above_hull_meV_per_atom": 160, "magnetic_order": "ferrimagnetic"}, "notes_on_the_results": {"notes": ["In this calculation it is a metal. The moments on Mo1 (0.62 μB) and Mo2 (0.62 μB) count as induced, and not as spins. Induced moments are by Hirshfeld's partitioning. The spins of Cr2 and Cr3 are given the atoms' own moments, by Hirshfeld's partitioning, since the DFT code's figure for the moment that turns with each is much smaller, or of the other sign. The magnons depend on that choice, and are rough.", "All of one atom's couplings add up to: V +473, Cr1 +362, Cr2 +166, Cr3 +261 meV. In such a sum each counts as positive where it favours this order. The model fades them out between 12 and 24 Å, and each sum is of the faded ones, though the chief couplings are given whole. In the model, parallel spins lie 233 meV per spin above this order, with the structure held.", "In the model this order is stable against every small turn, so no spiral, canting or other order lies lower.", "Moments this small change their size as they turn, which the model leaves out, so the temperatures may be wrong by a factor of two or more. In a ferrimagnet the Curie–Weiss temperature describes only the susceptibility far above the transition, and says little about the transition itself.", "The magnons are from linear spin-wave theory without anisotropy, and the stiffness D of ħω = Dq² is 6320 meV Å². That is an exchange stiffness A of 23 pJ/m. The stiffness is for the crystal's own net moment, which is 0.37 times the sum of the model's spins. With the two so far apart, neither stiffness is given as a value. The higher magnons would be broadened by the electrons' spin flips. The model holds these small moments at a fixed size, so its magnons may be far off.", "The response is on a k-mesh of 1,000 points, with a smearing of 0.1 eV.", "A metal's distant couplings converge slowly. In our test on 142 metals of up to 16 atoms, by the force theorem, a k-mesh 1.5 times as fine, with the couplings faded out by 36 Å, changed the mean-field temperature by a median 1%. It changed those stiffnesses and magnon speeds that we would give as values by a median 3%, and one in ten by over 14%, and it reversed the order's stability against small turns in 9 of the metals."]}, "run_times": {"this_property": ["r²SCAN single point (8 atoms, 140 k-points, spin-polarised, light settings): 8 s on 4 vCPUs (AMD EPYC).", "r²SCAN single point with exchange couplings (8 atoms, 1,000 k-points, spin-polarised): 7.7 min on 16 vCPUs (Intel Xeon).", "UppASD, classical Heisenberg Monte Carlo temperature scan with the model's ground state and spin waves (5 spins and 6,653 couplings per cell, supercells of some thousands of spins): 7.5 min on 4 vCPUs (AMD EPYC).", "Together these used 2.6 vCPU-hours."]}}